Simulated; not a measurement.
{"formula": "K3Ce3PaSe8", "space_group": "R-3m", "property": "magnetic ground state among collinear orders", "method": {"name": "r²SCAN+rVV10", "program": "dft", "known_error": "On compounds of Ce, Yb and the actinides in our tests, it told rightly whether a magnet has a net moment or is an antiferromagnet in 29 of 41, and gave moments to 30 of 43 that have no magnetic order. Its competing phases and elements may have used any of our builds. Put on one zero, their energies agreed within 0.13 meV per atom in nine of ten, but about one magnetic run in fifty ended in another state."}, "notes": ["The moments are spins alone, and a site's is that within a sphere whose radius is about 0.4 of its atom's shortest bond.", "The values with spin–orbit coupling rest on a further run, with no atom moved and the spins started along c. All the others leave it out. A small change in Ce's spin doesn't show that the coupling matters little.", "Few compounds of Pa have been made, so a missing competing phase is likelier than usual.", "r²SCAN leaves the 4f electron of trivalent Ce at the Fermi level, which can make an insulator a metal. A partly filled 4f shell has several states in r²SCAN, and a calculation can end in one that is up to 0.1 eV per atom above the lowest.", "A partly filled 5f shell has several states in r²SCAN, and a calculation can end in one that is up to 0.1 eV per atom above the lowest, with another gap and another ranking of the magnetic orders.", "The moments on protactinium are the spins alone, without the orbital moment, which opposes the spin and is usually as large or larger. The real moments on protactinium, and their order, may be quite different, or they may vanish.", "r²SCAN puts the filled 5f levels of protactinium too high and the empty ones too low, so the real gap may be much wider than r²SCAN's.", "With spin–orbit coupling a gap in r²SCAN+rVV10 is usually too narrow, so it needn't be nearer the real one than the gap without.", "The moment on Ce is the spin alone, without the orbital moment, which opposes the spin and is usually larger."], "caution": "Some of these results are doubtful; see the notes after them.", "values": {"magnetic_order": "ferromagnetic", "kind_of_order_is_decided_in_this_method": false, "net_moment_μB_per_formula_unit": 4.0, "magnetisation_T": 0.094, "site_moments_μB": {"Ce": 1.01, "Pa": 0.95}, "with_spin_orbit": {"sizes_of_spin_moments_μB": {"Ce": 1.0, "Pa": 0.88}, "net_spin_moment_μB_per_formula_unit": 2.04}, "without_it_on_the_same_k_points": {"sizes_of_spin_moments_μB": {"Ce": 1.01, "Pa": 0.95}, "net_spin_moment_μB_per_formula_unit": 4.0}, "list_of_orders": [{"order": "spins opposed in none of the Ce–Ce pairs at 4.33 Å, all at 8.00 Å and none of the Ce–Pa pairs at 4.33 Å", "energy_meV_per_magnetic_atom": -0.3}, {"order": "spins opposed in none of the Ce–Ce pairs at 4.33 Å, all at 8.00 Å and all of the Ce–Pa pairs at 4.33 Å", "energy_meV_per_magnetic_atom": -0.2}, {"order": "spins opposed in 2/3 of the Ce–Ce pairs at 4.33 Å, 2/3 at 8.00 Å and 1/3 of the Ce–Pa pairs at 4.33 Å", "energy_meV_per_magnetic_atom": -0.2}, {"order": "parallel spins", "energy_meV_per_magnetic_atom": 0}]}, "structure": {"cell": {"a": 8.661, "c": 22.787}, "sites": [["K", "9d", 0.5, 0, 0.5], ["Ce", "9e", 0.5, 0, 0], ["Pa", "3a", 0, 0, 0], ["Se", "6c", 0, 0, 0.2623], ["Se", "18h", 0.161, 0.839, 0.0689]], "relaxed_in": "r²SCAN+rVV10", "starting_structure": "a calculated one from the Alexandria database"}, "ground_state": {"method": "r²SCAN+rVV10", "program": "dft", "energy_above_hull_meV_per_atom": 23}, "notes_on_the_results": {"notes": ["By their coarse meshes of k-points, the list's energies can be several meV off.", "The lowest orders that were compared lie within 1 meV per magnetic atom of each other, so in this method the crystal would order only below about 10 K, if at all, unless other pairs of spins couple more strongly.", "The magnetic order is undecided, since the lowest states are too close to rank with confidence. One of them has a net moment of 2.0 μB per formula unit, and the values are for another.", "This is the lowest state found from seven collinear starts. The list's distances and energies, per Ce or Pa atom, are from rougher runs with fewer k-points, on the structure relaxed from parallel spins. With the two compared states relaxed and with the full k-points, the lowest of them no longer lies lower. The list leaves out further states, from +0.1 up."]}}